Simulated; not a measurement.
{"formula": "ZrTiBi", "space_group": "I4/mmm", "property": "a calculation that gave no result", "of": {"calculation": "magnetocrystalline anisotropy", "settings": {"functional": "r2SCAN", "self-consistent": false}}, "method": {"name": "magnetocrystalline anisotropy, for the crystal as relaxed in r²SCAN", "program": "dft"}, "caution": "The crystal's structure or ground state is in some doubt; see the notes after the results.", "structure": {"cell": {"a": 4.101, "c": 15.692}, "sites": [["Zr", "4e", 0, 0, 0.1757], ["Ti", "4c", 0, 0.5, 0], ["Bi", "4e", 0, 0, 0.367]], "relaxed_in": "r²SCAN", "starting_structure": "a calculated one from the Open Quantum Materials Database"}, "ground_state": {"method": "r²SCAN", "program": "dft", "energy_above_hull_meV_per_atom": 9, "magnetic_order": "antiferromagnetic"}, "notes_on_the_results": {"notes": ["The anisotropy is not settled, since the spins' response to spin–orbit coupling could not be solved.", "The remaining notes are on the crystal's structure and ground state.", "Only some starts reach its moments, and DFT often gives such a metal moments that the real one lacks, so this one's may not be real.", "In its magnetic order, a distortion strains the crystal by up to 0.4%, which is averaged out in the structure that is given."]}, "run_times": {"this_calculation": ["r²SCAN single point with force-theorem magnetic anisotropy, stopped by an error, 2 runs (12 atoms, 300 k-points, spin-polarised): 2.0 to 4.3 min each on 16 vCPUs (AMD EPYC)."]}}